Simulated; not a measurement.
{"formula": "Be4Te3Se", "space_group": "P-4m2", "property": "point defect", "of": {"defect": "interstitial Be"}, "method": {"name": "HSE06 supercell at one k-point, with the atoms held where r²SCAN left them after a search in PBEsol, and corrected for its size", "program": "VASP 6.6.1, with our DFT code for the band gap and the permittivities, and pydefect 0.10.1 for the correction"}, "notes": ["Charges from +2 to 0 were calculated, in a supercell of 64 atoms whose images lie 11.1 Å apart. There, at one mean-value k-point, away from Γ, VASP relaxed seven defect structures with PBEsol, and then, with r²SCAN, the best at each charge that the defect held. A relaxation stops, often at its first step in the second functional, once it is predicted to gain under 4 meV more in the first or 8 meV in the second, and that gain is counted. One that runs out of steps may have up to 50 meV left. The size correction (after Kumagai and Oba) uses a static permittivity of 8.1 to 8.2 by axis.", "Each charge's spin was chosen at a k-point that splits degenerate levels, and in PBEsol unless another came close there, so a higher one may be the true one. Only its likeliest places were calculated, so a lower one may have been missed. Only the nearest neighbours are listed, so longer bonds may be left out.", "The remaining notes are on the crystal's structure and ground state.", "The gap in r²SCAN is typically 20 to 30% too narrow, by our tests.", "With spin–orbit coupling a gap in r²SCAN is usually too narrow, so it needn't be nearer the real one than the gap without."], "caution": "Some of these results are doubtful; see the notes after them.", "values": {"host_band_gap_eV": 2.63, "stable_charges": [2, 1, 0], "further_charges_may_be_stable": true, "transition_levels": [{"charges": "+2/+1", "above_valence_band_eV": 1.37, "below_conduction_band_eV": 1.26}, {"charges": "+1/0", "above_valence_band_eV": 1.82, "below_conduction_band_eV": 0.8}]}, "structure": {"cell": {"a": 3.92, "c": 11.049}, "sites": [["Be", "2g", 0, 0.5, 0.13], ["Be", "2g", 0, 0.5, 0.6103], ["Te", "1a", 0, 0, 0], ["Te", "2f", 0.5, 0.5, 0.2595], ["Se", "1d", 0, 0, 0.5]], "relaxed_in": "r²SCAN", "starting_structure": "a calculated one, made by putting other elements into a structure from the Materials Project or the Crystallography Open Database and relaxing it with the learned potential PET-OMat"}, "ground_state": {"method": "r²SCAN", "program": "our DFT code", "energy_above_hull_meV_per_atom": 28, "magnetic_order": "none"}, "notes_on_the_results": {"notes": ["VASP then ran HSE06 on three of the defect's structures and on the perfect cell, with the atoms held. Those are the states that were stable in r²SCAN or might become so, and the hybrid hasn't tested any other charge. The valence-band top is the perfect cell's highest level, moved by r²SCAN's step from its k-point to the true top, and the gap of 2.6 eV is HSE06's by our DFT code. These values leave out spin–orbit coupling, which narrows the ground state's gap by 0.28 eV.", "As the Fermi level rises through the gap, the defect's charge goes from +2 to +1, then 0. (+2/+1) lies 1.37 eV above the valence-band top and 1.26 eV below the conduction-band bottom. (+1/0) lies 1.82 eV above the valence-band top and 0.80 eV below the conduction-band bottom. No negative state was found to be stable in the gap.", "Counting from the valence-band top, the study from r²SCAN's energies, in the same gap, has (+2/+1) at 1.36 eV; (+1/0) at 1.89 eV.", "At a charge of +2, it has 4 Te at 2.46 Å and 6 Be at 2.82 to 2.97 Å. At a charge of +1, with one unpaired electron and 52% of the atoms' spin on one Be, it has 4 Be at 2.42 to 2.47 Å and 6 Te at 2.77 to 2.90 Å. At a charge of 0, it has 4 Be at 2.36 to 2.41 Å and 3 Te at 2.80 to 2.87 Å.", "No run was made at a negative charge, since the search stops where PBEsol shows no level of the defect's own for more electrons, so such a state isn't ruled out.", "HSE06 often makes so wide a gap too narrow, by a few tenths of an eV or, in the widest, by over 2 eV, so levels may lie further from one edge or both than is given, and one just inside the true gap may be missed."], "on_the_method": {"known_error": "This sort of defect wasn't checked systematically, but donors' levels deeper than 0.1 eV were 0.3 eV from measured ones on average, and anion vacancies' 0.5 eV."}}, "run_times": {"this_property": ["Our DFT code, r²SCAN single point (8 atoms, 50 k-points): 6 s on 4 vCPUs (AMD EPYC).", "Our DFT code, HSE06 single point with band energies (8 atoms, 50 k-points, bands at 3 k-points): 40 s on 16 vCPUs (AMD EPYC).", "Our DFT code, r²SCAN single point with band energies (8 atoms, 128 k-points, bands at 4 k-points): 10 s on 4 vCPUs (AMD EPYC).", "Our DFT code, r²SCAN DFPT Γ-point phonons, permittivity and Born charges with their ground state (8 atoms, 100 k-points, further k-points of its own for the field's response): 30 s on 16 vCPUs (AMD EPYC).", "pydefect, finite-size charge corrections, 9 runs: 2 to 3 s each on 4 vCPUs (AMD EPYC), summing to 26 s.", "Its runs, timed or not, include those on the perfect crystal, and the semilocal search for the defect's structures."]}}